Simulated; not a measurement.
{"formula": "SrCo2Al3", "space_group": "Cmcm", "property": "altermagnetism and spin splitting", "method": {"name": "r²SCAN", "program": "dft", "known_error": "Its classing of a given order agreed with a second analysis for all 137 antiferromagnets in our tests, so it is as sure as the calculated order and structure."}, "notes": ["The remaining notes are on the crystal's structure and ground state.", "r²SCAN puts the magnetic metals Cr, Fe and Co too low in energy beside many of their compounds, so one that has been made can seem unstable, most of all where that element is among its competing phases.", "r²SCAN can give a metal moments that are too large, or that the real one lacks, and can choose the wrong order."], "caution": "The crystal's structure or ground state is in some doubt; see the notes after the results.", "structure": {"cell": {"a": 10.405, "b": 8.058, "c": 5.003}, "sites": [["Sr", "4c", 0, 0.1543, 0.25], ["Co", "8e", 0.2985, 0, 0], ["Al", "4c", 0, 0.5626, 0.25], ["Al", "8g", 0.2012, 0.7706, 0.25]], "relaxed_in": "r²SCAN", "starting_structure": "a calculated one from the Alexandria database"}, "values": {"is_altermagnet": false, "largest_spin_moment_within_a_sphere_μB": 1.34}, "ground_state": {"method": "r²SCAN", "program": "dft", "energy_above_hull_meV_per_atom": 121, "magnetic_order": "antiferromagnetic"}, "notes_on_the_results": {"notes": ["In the calculated order, spins are parallel out to 2.50 Å, and opposed in all of the Co–Co pairs at 4.15 Å and in none at 4.19 Å. The real crystal's pattern can be another.", "It isn't an altermagnet, since a translation takes one spin's atoms to the other's, which makes the two spins' bands the same at every k-point. None of the orders that were searched is one.", "The remaining notes are on the crystal's structure and ground state.", "Against the structure on which the magnetic orders were first compared, the lowest one's relaxation strains the crystal by up to 2.6% and shifts atoms by up to 0.04 Å."]}}